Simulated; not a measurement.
{"formula": "Sc4SeS5", "space_group": "C2/m", "property": "point defect", "of": {"defect": "N on Se's site"}, "method": {"name": "HSE06 supercell at one k-point, with the atoms held where r²SCAN left them after a search in PBEsol, and corrected for its size", "program": "VASP 6.6.1, with our DFT code for the band gap and the permittivities, and pydefect 0.10.1 for the correction", "known_error": "Only two deep acceptors' levels were checked, which were 0.06 and 0.13 eV deeper than measured; it binds localised holes less deeply than our study in r²SCAN, by up to 2 eV in the widest gaps."}, "notes": ["Charges from +1 to −1 were calculated, in a supercell of 50 atoms whose images lie 9.8 Å apart. There, at one mean-value k-point, away from Γ, VASP relaxed nine defect structures with PBEsol, and then, with r²SCAN, the best at each charge that the defect held. A relaxation stops, often at its first step in the second functional, once it is predicted to gain under 4 meV more in the first or 8 meV in the second, and that gain is counted. One that runs out of steps may have up to 50 meV left. The size correction (after Kumagai and Oba) uses a static permittivity of 14 to 21 by axis, from our DFT code's perturbation theory with r²SCAN. That functional gives this crystal a direct gap of only 0.44 eV, so the permittivity is a rough one, from a coarse k-mesh that avoids the points of high symmetry.", "Only the nearest neighbours are listed, so longer bonds may be left out.", "A shallow level's depth isn't the hybrid's own, since the model takes its mass and permittivity from the study in r²SCAN."], "caution": "The crystal's structure or ground state is in some doubt; see the notes after the results.", "values": {"host_band_gap_eV": 0.99, "stable_charges": [0, -1], "further_charges_may_be_stable": true, "transition_levels": [{"charges": "0/-1", "above_valence_band_eV": 0.03, "below_conduction_band_eV": 0.96, "kind": "shallow acceptor"}]}, "structure": {"cell": {"a": 16.132, "b": 3.732, "c": 7.65, "beta": 105.49}, "sites": [["Sc", "4i", 0.1809, 0, 0.1175], ["Sc", "4i", 0.495, 0, 0.7297], ["Se", "2a", 0, 0, 0], ["S", "2c", 0, 0, 0.5], ["S", "4i", 0.3386, 0, 0.1343], ["S", "4i", 0.3379, 0, 0.674]], "relaxed_in": "r²SCAN", "starting_structure": "a calculated one from the Alexandria database"}, "ground_state": {"method": "r²SCAN", "program": "our DFT code", "energy_above_hull_meV_per_atom": 95, "magnetic_order": "none"}, "notes_on_the_results": {"notes": ["VASP then ran HSE06 on two of the defect's structures and on the perfect cell, with the atoms held. Those are the states that were stable in r²SCAN or might become so, and the hybrid hasn't tested any other charge. The valence-band top is the perfect cell's highest level, moved by r²SCAN's step from its k-point to the true top, and the gap of 1.0 eV is HSE06's by our DFT code.", "As the Fermi level rises through the gap, the defect's charge goes from 0 to −1. (0/−1) is shallow: no deeper state of its hole was found, and a hydrogen-like model with a calculated band mass of 0.68 free-electron masses binds it by roughly 0.027 eV. No positive state was found to be stable in the gap (but no starting structure put a second hole into the first one's distortion).", "Counting from the valence-band top, the study from r²SCAN's energies, in the same gap, has (0/−1) at 0.11 eV. That study's energy at a charge of 0 isn't plain r²SCAN's, whose self-interaction tends to spread a carrier. The trapped hole's energy is taken from its orbital, as calculated in the same structure without that carrier.", "At a charge of −1, it has 5 Sc at 2.14 to 2.76 Å, where Se had 6 Sc at 2.77 to 2.82 Å (of which 1 Sc is now 3.30 Å away), and lies 0.3 Å off the site, and 2 Sc atoms have moved 0.6 to 0.7 Å towards the defect's site.", "The remaining notes are on the crystal's structure and ground state.", "In r²SCAN, a gap as narrow as this crystal's is often half the real one, or less."]}, "run_times": {"this_property": ["Our DFT code, r²SCAN single point (10 atoms, 36 k-points): 7 s on 4 vCPUs (AMD EPYC).", "Our DFT code, HSE06 single point with band energies (10 atoms, 80 k-points, bands at 2 k-points): 2.3 min on 16 vCPUs (AMD EPYC).", "Our DFT code, r²SCAN single point with band energies (10 atoms, 96 k-points, bands at 4 k-points): 12 s on 4 vCPUs (AMD EPYC).", "Our DFT code, r²SCAN DFPT permittivity and Born charges with their ground state (10 atoms, 36 k-points): 82 s on 16 vCPUs (AMD EPYC).", "Our DFT code, r²SCAN DFPT Γ-point phonons with their ground state (10 atoms, 36 k-points): 5.0 min on 16 vCPUs (AMD EPYC).", "pydefect, finite-size charge corrections, 17 runs: 2 to 3 s each on 4 vCPUs, summing to 49 s.", "Its runs, timed or not, include those on the perfect crystal, and the semilocal search for the defect's structures."]}}